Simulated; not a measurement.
{"formula": "CaLaY2Ru", "space_group": "P4/mmm", "property": "electric field gradients and quadrupole couplings", "method": {"name": "r²SCAN", "program": "dft", "known_error": "In our tests on 74 crystals, 83 quadrupole couplings of various elements lay typically 10% from the measured ones, and within 25% four times in five, though small ones can be far off."}, "notes": ["The gradients are for atoms at rest. Vzz is the tensor's principal value of largest size. A coupling is the size of eQVzz/h, for the isotope's tabulated quadrupole moment Q (Stone, IAEA, INDC(NDS)-0833, 2021)."], "caution": "Some of these results are doubtful; see the notes after them.", "values": {"sites": {"Ca": {"Vzz_1e21_V_per_m2": -0.17, "asymmetry": 0.0, "isotope": "43Ca", "quadrupole_coupling_size_MHz": 0.166, "highest_NQR_line_MHz": 0.036}, "La": {"Vzz_1e21_V_per_m2": 1.68, "asymmetry": 0.0, "Vzz_axis": "along c (towards a neighbouring Ru)", "isotope": "139La", "quadrupole_coupling_size_MHz": 8.39, "highest_NQR_line_MHz": 1.8}, "Y": {"Vzz_1e21_V_per_m2": -10.4, "asymmetry": 0.1}, "Ru": {"Vzz_1e21_V_per_m2": 1.15, "asymmetry": 0.0, "isotope": "101Ru", "quadrupole_coupling_size_MHz": 12.7, "highest_NQR_line_MHz": 3.82}}}, "structure": {"cell": {"a": 5.517, "c": 5.525}, "sites": [["Ca", "1a", 0, 0, 0], ["La", "1c", 0.5, 0.5, 0], ["Y", "2e", 0, 0.5, 0.5], ["Ru", "1d", 0.5, 0.5, 0.5]], "relaxed_in": "r²SCAN", "starting_structure": "a calculated one from the Alexandria database"}, "ground_state": {"method": "r²SCAN", "program": "dft", "energy_above_hull_meV_per_atom": 75, "magnetic_order": "none"}, "notes_on_the_results": {"notes": ["At Ca, Y and Ru, a coarser mesh of k-points may change the gradient by up to a quarter, or by 0.04 × 10²¹ V/m² where it is small."]}, "run_times": {"this_property": ["r²SCAN single point with electric field gradients, 2 runs (5 atoms): 23 s (1,024 k-points) and 38 s (2,420 k-points) on 4 vCPUs (Intel Xeon)."]}}